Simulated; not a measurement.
{"formula": "K2ZnMnF6", "space_group": "Fm-3m", "property": "magnetocrystalline anisotropy and orbital moments", "method": {"name": "r²SCAN with spin–orbit coupling, in the projected form, by second variation", "program": "dft", "known_error": "On insulators with first-row d³ or high-spin d⁵ ions in our tests, it missed the measured anisotropy by up to 0.35 meV per magnetic atom. On eight of those in the DFT code, second variation missed by up to 0.13 meV, which was half of that crystal's measured value, and gave the wrong sign for one with a tiny anisotropy. r²SCAN has no unique form for spins that can tilt. On 60 random magnets with small cells, in the DFT code but with older PAW data and coarser k-meshes, the spin–orbit part in its multicollinear form, which we trust less, differed from the projected form's by a median of 21%, and had the other sign for 6. In the projected form, second variation came within 10% of self-consistent runs for 56 of the 58 of those that had both."}, "notes": ["The anisotropy is for 0 K, and includes the dipolar energy.", "The remaining notes are on the crystal's structure and ground state.", "In our tests on five chlorides and bromides, the gap in r²SCAN with a U was up to 1.5 eV too narrow. We have tested no fluoride, whose gap may be several eV too narrow.", "r²SCAN+U can choose the wrong magnetic order, or give one to a crystal that really has none."], "caution": "Some of these results are doubtful; see the notes after them.", "structure": {"cell": {"a": 8.237}, "sites": [["K", "8c", 0.25, 0.25, 0.25], ["Zn", "4a", 0, 0, 0], ["Mn", "4b", 0.5, 0.5, 0.5], ["F", "24e", 0.2454, 0, 0]], "relaxed_in": "r²SCAN+U (U = 1.7 eV on Mn)", "starting_structure": "a calculated one from the Alexandria database"}, "values": {"anisotropy_constant_MJ_per_m3": -0.037, "anisotropy_energy_meV_per_magnetic_atom": -0.033, "easy_plane_at_right_angles_to": "c", "direction_is_clear_of_the_known_error": false}, "ground_state": {"method": "r²SCAN+U", "program": "dft", "energy_above_hull_meV_per_atom": 1, "magnetic_order": "antiferromagnetic"}, "notes_on_the_results": {"notes": ["In the calculated order, spins are opposed in 2/3 of the Mn–Mn pairs at 5.82 Å and in none at 8.24 Å. The real crystal's pattern can be another.", "Spin–orbit coupling is added to the collinear state by second variation. In r²SCAN the spin moments within atomic spheres are Mn ±4.22, F ±0.03 μB. This calculation leaves out the U, so its moments and gap differ from the ground state's. Without spin–orbit coupling, and on a rough k-mesh, the gap is about 2.9 eV.", "The spins come out lying in the plane at right angles to c. Along c they cost 0.0326 meV per magnetic atom more, so K = −0.0373 MJ/m³. K is less than semilocal functionals usually miss by in an insulator, so which direction is easier isn't settled. The order has less symmetry than the crystal, and this is for the domain whose spins are reversed by the shortest step along [011] and kept by that along [110].", "In meV per magnetic atom, the energy along a less that along c is made of −0.0010 from spin–orbit coupling in second variation and −0.0316 from the dipolar fields between the atoms (without a sample's shape). Half the change in each element's spin–orbit energy is K +0.0000, Zn −0.0001, Mn −0.0010, F +0.0001. That splits what two elements cause together equally between them, and would add up to the first part if second order were exact.", "Orbital moments projected on orthogonalised (Löwdin) atomic orbitals are all under 0.002 μB.", "The dipolar part is summed over the spin density of the run without spin–orbit coupling. It leaves out each atom's field on itself, taking an atom to be all the points that lie nearest to it.", "In its projected form, r²SCAN sees the spin density only along the direction that is being tested, so a tilt of the spins away from that direction has no exchange field.", "The finest k-mesh has 256 points, with a smearing of 0.05 eV. The directions are compared by their free energies at that smearing. The PAW data and the cutoff, of 627 eV, are the defaults of the DFT code."]}, "run_times": {"this_property": ["r²SCAN single point (20 atoms, 32 k-points, spin-polarised): 20 s on 4 vCPUs (Intel Xeon).", "NumPy and SciPy, dipolar sum over the spin density: 20 s on 4 vCPUs (Intel Xeon).", "r²SCAN single point with force-theorem magnetic anisotropy, continued from the converged state, 2 runs (20 atoms, 32 k-points, spin-polarised): 49 s and 1.8 min (256-point k-mesh for the non-self-consistent bands) on 4 vCPUs (Intel Xeon).", "Together these used 13 vCPU-minutes."]}}